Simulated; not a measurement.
{"formula": "Cr3RhAs4", "space_group": "P2/m", "property": "Bader charges", "method": {"name": "r²SCAN, with Bader's analysis of the density", "program": "our DFT code", "known_error": "In our tests on over 100 crystals, our DFT code's and VASP's mean charges of an element differed by 0.01 e in the median, and by about 0.3 e at most, in perchlorates, where our DFT code's match a calculation with all the electrons."}, "notes": ["Sites are numbered by element in the order of the structure's list, and are given only where an element's atoms differ by 0.05 e or more.", "A Bader charge is not an oxidation state: in a salt it's usually smaller, and in an alloy it also counts how the atoms share the space.", "Our own script averages the atoms' charges, and gives any maximum of the density on a bond between two like atoms of a non-metal or metalloid to those atoms.", "Electrons between the atoms, as in an electride, count as an atom's unless the density has a maximum there.", "The remaining notes are on the crystal's structure and ground state.", "r²SCAN puts the magnetic metals Cr, Fe and Co too low in energy beside many of their compounds, so one that has been made can seem unstable, most of all where that element is among its competing phases.", "r²SCAN can give a metal moments that are too large, or that the real one lacks, and can choose the wrong order.", "r²SCAN's large moments on Cr made several metals' volumes over 5% too large in our tests."], "structure": {"cell": {"a": 5.495, "b": 3.75, "c": 6.453, "beta": 90.07}, "sites": [["Cr", "1a", 0, 0, 0], ["Cr", "1d", 0.5, 0, 0], ["Cr", "1f", 0, 0.5, 0.5], ["Rh", "1h", 0.5, 0.5, 0.5], ["As", "2m", 0.2588, 0, 0.6647], ["As", "2n", 0.2534, 0.5, 0.1657]], "relaxed_in": "r²SCAN", "starting_structure": "a calculated one from the Open Quantum Materials Database"}, "values": {"mean_charges_e": {"Cr": 0.97, "Rh": -0.12, "As": -0.7}, "charges_of_unlike_sites_e": {"Cr1": 0.95, "Cr2": 0.96, "Cr3": 1.01, "As1": -0.6, "As2": -0.8}, "mean_basin_volumes_Å3": {"Cr": 11.0, "Rh": 16.1, "As": 20.9}}, "ground_state": {"method": "r²SCAN", "program": "our DFT code", "energy_above_hull_meV_per_atom": 44, "magnetic_order": "ferrimagnetic"}, "notes_on_the_results": {"notes": ["The remaining notes are on the crystal's structure and ground state.", "The crystal's relaxation began in space group Pm with 8 atoms in the primitive cell, and ended within 0.03 Å of the higher symmetry of space group P2/m."]}, "run_times": {"this_property": ["Our DFT code, r²SCAN single point with Bader charges (8 atoms, 640 k-points, spin-polarised): 43 s on 16 vCPUs (AMD EPYC)."]}}